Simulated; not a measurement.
{"formula": "EuGeS3", "space_group": "P-1", "property": "Bader charges", "method": {"name": "r²SCAN+rVV10, with Bader's analysis of the density", "program": "our DFT code", "known_error": "In our tests on over 100 crystals, our DFT code's and VASP's mean charges of an element differed by 0.01 e in the median, and by about 0.3 e at most, in perchlorates, where our DFT code's match a calculation with all the electrons."}, "notes": ["Sites are numbered by element in the order of the structure's list, and are given only where an element's atoms differ by 0.05 e or more.", "A Bader charge is not an oxidation state: in a salt it's usually smaller, and in an alloy it also counts how the atoms share the space.", "Our own script averages the atoms' charges, and gives any maximum of the density on a bond between two like atoms of a non-metal or metalloid to those atoms.", "The remaining notes are on the crystal's structure and ground state.", "r²SCAN can make the volume of a compound of divalent Eu 5% too small.", "r²SCAN puts europium's filled 4f states too high, so the real gap may be much wider than r²SCAN's.", "r²SCAN+rVV10 can choose the wrong magnetic order, or give one to a crystal that really has none."], "caution": "The crystal's structure or ground state is in some doubt; see the notes after the results.", "structure": {"cell": {"a": 8.329, "b": 8.383, "c": 11.667, "alpha": 69.24, "beta": 80.62, "gamma": 75.88}, "sites": [["Eu", "2i", 0.0727, 0.454, 0.3115], ["Eu", "2i", 0.2537, 0.2396, 0.0007], ["Eu", "2i", 0.3944, 0.7654, 0.3648], ["Ge", "2i", 0.0574, 0.0186, 0.6839], ["Ge", "2i", 0.2707, 0.7801, 0.9699], ["Ge", "2i", 0.411, 0.6602, 0.6954], ["S", "2i", 0.0467, 0.7162, 0.4275], ["S", "2i", 0.108, 0.5941, 0.039], ["S", "2i", 0.141, 0.0438, 0.8523], ["S", "2i", 0.1441, 0.1259, 0.2683], ["S", "2i", 0.2749, 0.451, 0.7356], ["S", "2i", 0.2925, 0.9268, 0.5782], ["S", "2i", 0.3752, 0.3905, 0.4315], ["S", "2i", 0.3814, 0.8452, 0.1003], ["S", "2i", 0.4996, 0.6835, 0.86]], "relaxed_in": "r²SCAN+rVV10", "starting_structure": "a calculated one from the Materials Project"}, "values": {"mean_charges_e": {"Eu": 1.57, "Ge": 1.41, "S": -0.99}, "charges_of_unlike_sites_e": {"S1": -1.06, "S2": -1.03, "S3": -0.89, "S4": -1.05, "S5": -1.05, "S6": -0.84, "S7": -1.05, "S8": -1.09, "S9": -0.89}, "mean_basin_volumes_Å3": {"Eu": 20.9, "Ge": 12.9, "S": 29.6}}, "ground_state": {"method": "r²SCAN+rVV10", "program": "our DFT code", "energy_above_hull_meV_per_atom": 6, "magnetic_order": "ferromagnetic", "kind_of_order_is_decided_in_this_method": false}, "notes_on_the_results": {"notes": ["The remaining notes are on the crystal's structure and ground state.", "The magnetic order is undecided, since the lowest states are too close to rank with confidence.", "The gap depends on the order: in r²SCAN+rVV10 and on the same k-points, another state, with opposed spins and no net moment, has a gap that is 0.05 eV wider."]}, "run_times": {"this_property": ["Our DFT code, r²SCAN+rVV10 single point with Bader charges (30 atoms, 60 k-points, spin-polarised): 3.0 min on 16 vCPUs (AMD EPYC)."]}}